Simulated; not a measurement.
{"property": "energy of a planar fault in a random alloy", "host": "Cu", "host_structure": "fcc", "alloy": "Cu(1−x)Ni(x) at x = 0.167", "fault": "intrinsic stacking fault on (1 1 1)", "series": ["The intrinsic stacking fault on (1 1 1) in fcc Cu(1−x)Ni(x)"], "definition": "The energy is the excess over the same cell before it slips, for each unit of area. It's the mean over six planes, each slipped in turn, with no atoms changing places, and so with no segregation. The alloy is taken as random, in the host's structure, and needn't be stable so.", "method": "r²SCAN, with plane waves and PAW, in a leaning periodic cell of 72 atoms with no vacuum, and one fault in its 12 Å. The cell is a special quasirandom one of our own making, with as many guests in each plane, annealed so that their pairs, and the changes in those on slipping, are near a random alloy's. Its volume and atoms were relaxed. After each slip the atoms and the cell's height relaxed again. The plane waves faded out smoothly about a cutoff of 480 eV, with Gaussian smearing of 0.2 eV, and energies are taken to zero width. It was relaxed on 3×3×2 k-points, and its energy is on 6×6×4. The DFT code's search for lower electronic states ran on each final structure, on the coarser mesh, and included magnetic ones. PBEsol and RPBE repeated every slip as single points on r²SCAN's structures, at 360 and 360 eV. The structures were scaled by 0.997 for PBEsol and 1.027 for RPBE, which brings the pure host to that functional's own volume. There is no spin–orbit coupling, and no vibration or temperature. r²SCAN took 3 such cells, from different seeds, and the energy is their mean. The other methods took the first alone, and add r²SCAN's change from that to the mean. The details below are the first's.", "known_errors": "The changes from the pure host missed their check against six measured alloys, of Cu, Ag, Ni and Ge. All fell, as measured, but five fell too far, and the median error was 91% (19 mJ/m²). In Cu that can take the energy below zero, where the measured ones stay positive. The one semiconductor was GeSi, whose measured change is within its own error. Real alloys needn't be random. Denser k-meshes moved three metallic alloys' energies by about 2 mJ/m² or less, which is up to a third of a small one. Six pure metals in this short cell were within 3 mJ/m² of their own records, which is 16% for Ag. Dilute cells from different seeds can be alike, and then understate the error. ", "fault_energy_mJ_per_m2": {"r2SCAN": 72.0, "PBEsol": 69.6, "RPBE": 56.6}, "agreement": "The methods agree on the sign. They span 15.4, or 23% of their mean size.", "by_cell_r2SCAN_mJ_per_m2": [72.4, 72.1, 71.6], "by_slip_mJ_per_m2": {"r2SCAN": [73.3, 73.1, 73.9, 71.6, 72.4, 69.8], "PBEsol": [70.7, 70.3, 71.7, 69.1, 69.7, 67.8], "RPBE": [57.9, 57.5, 58.0, 56.3, 56.8, 54.8]}, "standard_deviation_of_single_slips_r2SCAN_mJ_per_m2": 1.5, "at_the_fault_r2SCAN": {"on_the_coarser_mesh_mJ_per_m2": 41.6, "expansion_along_the_normal_ang": 0.02, "bonds_across_a_plane": {"Cu–Cu": {"count": 25.0, "mean_ang": 2.524}, "Cu–Ni": {"count": 10.0, "mean_ang": 2.516}, "Ni–Ni": {"count": 1.0, "mean_ang": 2.503}}}, "before_the_slip_r2SCAN": {"a_ang": 3.555, "a_over_the_host's": 0.9941, "bonds_in_the_cell": {"Cu–Cu": {"count": 300.0, "mean_ang": 2.518}, "Cu–Ni": {"count": 120.0, "mean_ang": 2.506}, "Ni–Ni": {"count": 12.0, "mean_ang": 2.486}}, "mean_bader_charges_e": {"Cu": 0.01, "Ni": -0.06}, "cell_ang": [[7.541, -4.354, 0.0], [0.0, 8.707, 0.0], [0.0, 0.0, 12.314]], "atoms_ang": ["Cu 1.239 0.724 1.023", "Cu 2.506 2.908 1.035", "Cu 3.768 0.719 1.027", "Cu 5.041 2.909 1.012", "Cu 6.275 0.719 1.026", "Cu -0.005 7.253 1.010", "Cu 1.258 5.079 1.034", "Cu 2.522 -1.456 1.017", "Cu 3.796 5.090 1.024", "Ni 5.045 -1.456 1.037", "Ni 6.282 -3.618 1.028", "Cu -0.014 2.904 1.044", "Cu 2.502 1.466 3.082", "Cu 3.756 3.630 3.075", "Cu 5.034 1.450 3.085", "Cu 6.284 3.625 3.074", "Cu -0.007 5.786 3.091", "Cu 1.261 -0.731 3.075", "Cu 2.510 5.796 3.080", "Cu 3.788 -0.728 3.069", "Cu 5.042 -2.889 3.068", "Ni 6.296 -0.722 3.079", "Cu -0.005 1.460 3.076", "Ni 1.227 3.634 3.092", "Cu -0.008 -0.012 5.130", "Cu 1.246 2.189 5.133", "Cu 2.516 0.000 5.129", "Cu 3.787 2.174 5.137", "Cu 5.047 -0.002 5.126", "Ni 6.293 2.164 5.134", "Ni -0.010 4.349 5.118", "Cu 1.239 6.520 5.136", "Cu 2.495 4.349 5.119", "Cu 3.776 -2.177 5.136", "Cu 5.032 4.340 5.130", "Cu 6.285 -2.163 5.135", "Cu 1.253 0.742 7.182", "Cu 2.509 2.901 7.181", "Cu 3.791 0.717 7.193", "Cu 5.041 2.895 7.194", "Cu 6.286 0.714 7.175", "Cu -0.008 7.261 7.189", "Cu 1.243 5.066 7.176", "Cu 2.521 -1.450 7.185", "Cu 3.770 5.087 7.181", "Ni 5.039 -1.459 7.181", "Cu 6.283 -3.615 7.189", "Ni -0.017 2.913 7.164", "Cu 2.536 1.449 9.238", "Cu 3.781 3.623 9.234", "Ni 5.048 1.470 9.251", "Ni 6.274 3.614 9.243", "Cu -0.014 5.819 9.247", "Cu 1.246 -0.727 9.241", "Cu 2.502 5.810 9.246", "Cu 3.788 -0.720 9.228", "Cu 5.030 -2.909 9.233", "Cu 6.280 -0.723 9.217", "Cu -0.006 1.447 9.230", "Cu 1.246 3.621 9.220", "Cu -0.015 -0.016 11.284", "Cu 1.255 2.178 11.288", "Cu 2.503 -0.012 11.284", "Cu 3.782 2.173 11.286", "Cu 5.036 0.008 11.287", "Ni 6.292 2.177 11.265", "Cu 0.001 4.370 11.287", "Ni 1.244 6.526 11.293", "Cu 2.509 4.364 11.288", "Cu 3.767 -2.170 11.292", "Cu 5.041 4.348 11.285", "Cu 6.280 -2.174 11.306"]}, "run_times": ["r²SCAN relaxation of the perfect crystal, in the DFT code (1 atoms): 12 s on 8 vCPUs (AMD EPYC).", "r²SCAN relaxation and single point of the perfect alloy, in the DFT code, 3 runs (72 atoms): 713 to 982 s each on 16 vCPUs (AMD EPYC).", "r²SCAN relaxation and single point of the alloy, slipped on one plane, in the DFT code, 18 runs (72 atoms): 575 to 850 s each on 16 vCPUs (AMD EPYC).", "PBEsol search for the perfect crystal's volume, in the DFT code (1 atoms): 4 s on 8 vCPUs (AMD EPYC).", "PBEsol single points on r²SCAN's structures, in the DFT code, 7 runs (72 atoms): 229 to 269 s each on 16 vCPUs (AMD EPYC).", "RPBE search for the perfect crystal's volume, in the DFT code (1 atoms): 6 s on 8 vCPUs (AMD EPYC).", "RPBE single points on r²SCAN's structures, in the DFT code, 7 runs (72 atoms): 195 to 235 s each on 16 vCPUs (AMD EPYC)."]}